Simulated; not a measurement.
{"formula": "V2B3", "space_group": "Cmcm", "property": "electron–phonon coupling and superconductivity", "method": {"name": "Harmonic phonons and their coupling to the electrons by linear response in r²SCAN, without spin–orbit coupling, and then the isotropic Eliashberg equations, with an assumed μ* of 0.13, the conventional value (arXiv:cond-mat/9604124), which we take at the phonons' root mean square energy", "program": "dft", "known_error": "In our tests on 39 superconductors it gave 0.3 to 5.5 times the measured transition temperature, and typically 1.3 times, on 20 its λ was typically 1.5 times the value inferred from experiment, and a few metals that hardly superconduct, or don't, got transitions of up to 12 K."}, "notes": ["The mesh of phonons stands for a supercell 12 Å wide. The electrons' smearing of 0.4 eV, with which the phonons were calculated, can hide a weak charge-density wave. For the sums over the Fermi surface, the phonons and their coupling were interpolated onto a much denser mesh.", "The anisotropic transition temperature is from equations that let the gap vary over the Fermi surface, and follow the density of states away from the Fermi level.", "A transition temperature of zero means that none was found down to 0.1 K."], "values": {"electron_phonon_coupling_lambda": 0.32, "lambda_by_the_element_that_moves": {"V": 0.23, "B": 0.09}, "three_lowest_branches_share_of_lambda_percent": 21, "most_strongly_coupled_share_of_the_zone_that_gives_half_of_lambda_percent": 44, "superconducting_temperature_K": 0.0, "superconducting_temperature_at_other_mu_star_K": {"0.10": 0.4, "0.16": 0}, "superconducting_temperature_anisotropic_K": 0.17, "sommerfeld_coefficient_with_phonon_enhancement_mJ_per_K2_per_mol_of_formula_units": 6.2, "states_of_both_spins_at_fermi_level_per_eV_per_atom": 0.4, "plasma_energy_eV": 4.6, "root_mean_square_fermi_speed_1e6_m_per_s": 0.41, "coupling_weighted_logarithmic_mean_phonon_energy_meV": 42, "coupling_weighted_root_mean_square_phonon_energy_meV": 50, "lambda_times_mean_square_phonon_energy_meV2": 800, "phonon_energy_below_which_half_of_lambda_lies_meV": 37, "highest_phonon_energy_meV": 120}, "structure": {"cell": {"a": 3.022, "b": 18.337, "c": 2.97}, "sites": [["V", "4c", 0, 0.0706, 0.25], ["V", "4c", 0, 0.7949, 0.25], ["B", "4c", 0, 0.3823, 0.25], ["B", "4c", 0, 0.4764, 0.25], ["B", "4c", 0, 0.669, 0.25]], "relaxed_in": "r²SCAN", "starting_structure": "a measured one from the Crystallography Open Database"}, "ground_state": {"method": "r²SCAN", "program": "dft", "energy_above_hull_meV_per_atom": 2, "magnetic_order": "none"}, "notes_on_the_results": {"notes": ["With an eighth of the points on the mesh for the Fermi surface, λ comes out 5% lower. That is usually mostly the coarser mesh's own error, and no error bar. The full mesh's density of states is within 3% of the converged one. The phonons' own mesh wasn't refined. At q = (0, 1, 0), q = (0, 1, 0.5), q = (0.5, 0.5, 0) and q = (0.5, 0.5, 0.5) in the reciprocal axes of the cell that is given, where a distortion would double the primitive cell, the phonons are merely interpolated, so an instability there could be missed."]}, "run_times": {"this_property": ["r²SCAN single point, 2 runs (10 atoms): 5 s (120 k-points) and 17 s (1,056 k-points) on 4 vCPUs (AMD EPYC).", "r²SCAN relaxation (10 atoms, 528 k-points, 4 steps): 8 s on 16 vCPUs (AMD EPYC).", "r²SCAN DFPT electron–phonon coupling with its ground state, Boltzmann resistivity and Eliashberg equations (10 atoms, 540 k-points, 20-point q-mesh, 10,240-point fine k- and q-mesh): 2.7 h on 60 vCPUs (Intel Xeon).", "Together these used 161 vCPU-hours."]}}